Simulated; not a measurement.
{"formula": "MnSbO2(PO4)", "space_group": "Pbcn", "property": "effective masses", "method": {"name": "r²SCAN+U without spin–orbit coupling or phonons, as the bare bands' conductivity masses, averaged over each edge's carriers at 300 K", "program": "The DFT code and BoltzTraP2 26.3.1"}, "notes": ["A carrier's mass is the harmonic mean over directions.", "The distance to the next band is the least at one k-point, among the states within 0.1 eV of the edge.", "The moments are held in their order, which a real crystal may have lost at 300 K. Another order, even of nearly the same energy, can halve or double a heavy mass.", "Values are capped at 50 mₑ. A heavier mass is only rough, and the interpolation's noise can make it far too light.", "These masses can depend strongly on the U, and with the same U two codes differed by a quarter in one of our tests. Real carriers in such a crystal may hop as small polarons, which are left out.", "The remaining notes are on the crystal's structure and ground state.", "In our tests on oxides of divalent Mn or Ni, the gap in r²SCAN with a U was mostly too narrow, by up to 1.8 eV.", "r²SCAN+U can choose the wrong magnetic order, or give one to a crystal that really has none."], "caution": "Some of these results are doubtful; see the notes after them.", "values": {"electron_mass_mₑ": 0.5, "electron_masses_by_direction_mₑ": {"along c": 0.42, "along a": 0.44, "along b": 0.73}, "electron_density_of_states_mass_mₑ": 0.5, "effective_density_of_conduction_states_at_300_K_per_cm3": 8.8e+18, "distance_to_the_next_conduction_band_of_its_spin_eV": 0.11, "hole_mass_mₑ": 14, "hole_masses_by_direction_mₑ": {"along c": 5.0, "along a": 48, "along b": "over 50"}, "hole_density_of_states_mass_mₑ": 17, "effective_density_of_valence_states_at_300_K_per_cm3": 1.8e+21, "distance_to_the_next_valence_band_of_its_spin_eV": 0.0}, "structure": {"cell": {"a": 4.805, "b": 17.529, "c": 4.588}, "sites": [["Mn", "4c", 0, 0.0691, 0.25], ["Sb", "4c", 0, 0.7198, 0.25], ["P", "4c", 0, 0.4171, 0.25], ["O", "8d", 0.1487, 0.3686, 0.003], ["O", "8d", 0.1684, 0.2061, 0.0123], ["O", "8d", 0.2375, 0.4609, 0.3909]], "relaxed_in": "r²SCAN+U (U = 1.7 eV on Mn)", "starting_structure": "a calculated one from the Open Quantum Materials Database"}, "ground_state": {"method": "r²SCAN+U", "program": "dft", "energy_above_hull_meV_per_atom": 49, "magnetic_order": "antiferromagnetic"}, "notes_on_the_results": {"notes": ["Holes: 4.99 mₑ along c, 47.8 along a and 1600 along b, with a harmonic mean of 13.5. Their density-of-states mass, with all bands and valleys, is 17.3 mₑ. At the edge's own wavevector, the next band of its spin lies 0.01 eV lower. Among the states within 0.1 eV of the edge, that vertical distance falls to zero.", "The magnetic cell is twice as large as the crystal's primitive cell. That folds the bands, so the next band can be the same one, brought from another wavevector."], "on_the_method": {"known_error": "We have no test on magnets or on bands as narrow as its holes', whose masses depend strongly on the functional and the U, and whose real carriers often hop as small polarons."}}, "run_times": {"this_property": ["r²SCAN+U single point with band energies, 9 runs (72 atoms, 64 k-points, spin-polarised): from 53 s (bands at 1 k-point) to 17 min (bands at 160 k-points) on 16 vCPUs, summing to 59 min.", "BoltzTraP2, band interpolation and Boltzmann transport (72 atoms, 12 bands, 281 irreducible k-points): 9 s on 4 vCPUs (AMD EPYC).", "Together these used 16 vCPU-hours."]}}